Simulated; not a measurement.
{"step": "C2H5* → CH3CH* + H*", "face": "NiSi₂(111)", "about": "Part of a network of reactions for the thermal atomic layer deposition of NiSi2 on itself. The slab was cut from the crystal at rev-vdW-DF2's lattice (a = 5.437 Å), and is 10.9 Å thick, with its lowest 50% of atoms held and Si outermost. In rev-vdW-DF2 it had the lowest surface energy of 18 endings of 9 low-index faces that aren't polar, each in its smallest cell, at chemical potentials midway between those of the film's equilibria with its two neighbouring solids. In rev-vdW-DF2's tests of this slab with Cl, CO and an adatom, a finer k-mesh than the energies' moved an energy of adsorption by up to 0.02 eV (2.5%), a wider cell (where the site was the same) by 0.009 eV (1.1%), and more held layers by 0.01 eV (1.2%), where the percentages are of those energies' mean size.", "method": "Plane-wave PAW DFT in our DFT code. rev-vdW-DF2 made the structures and vibrations, from starts that learned potentials proposed, and r²SCAN+rVV10, optB88-vdW and RPBE are single points on those structures. optB88-vdW is close kin to rev-vdW-DF2, so their agreement shows little, and RPBE has no dispersion, so it binds large fragments too weakly. A star marks what is adsorbed. Each fragment is alone in its cell on a clean face, where a film that grows is crowded and rough. Energies are electronic, with no zero-point energy unless they say so. The slab is Ni36Si72, with its lowest 54 atoms held, in a cell of 1.15 nm² by 27.5 Å, with a dipole correction. Its k-mesh is 2×2 shifted for structures and 3×3 shifted for energies, which are extrapolated from a Gaussian smearing of 0.2 eV. Each energy had a search for lower electronic states. rev-vdW-DF2's also tested for a magnet, and the other methods have spin only where it found one. Wavenumbers are with the slab held still, so by the reduced mass the stretch of a bond to one of its atoms is too low, by up to about half where that atom is much the lighter. Reactants and products are each at their lowest found, and apart, from runs that aren't among those timed here. Atoms count as bonded within 1.22 times the sum of their covalent radii plus 0.1 Å, and hollows of different stacking aren't told apart.", "search": "The learned potential PET-MAD began 18 scans and 40 guesses with the bonds half made, and refined the lowest, which it also tried at 24 other places. Another learned potential climbed from 32 copies of the lowest tops. DFT tried 2 of the lowest paths, and a lower one may exist. Moves between sites and conformers are taken to be faster than the step. One calculator jumped between all these structures, which is the likely cause of any warning on its trajectory's energy.", "known_errors": ["Against 15 barriers of small molecules on Ru, Rh, Ir and NiAl, derived from measurements (three are those of functionals that match molecular beams, one of them RPBE), the mean absolute error was 0.41 eV (46% of the mean size) in rev-vdW-DF2, 0.50 (55%) in r²SCAN+rVV10, 0.35 (39%) in optB88-vdW and 0.16 (18%) in RPBE. On average rev-vdW-DF2 put the 7 from the gas 0.56 eV (77%) too low, the 5 splittings on the surface 0.29 eV (31%) too low and the 3 recombinations 0.28 eV (22%) too high. In rev-vdW-DF2, 29 differences between them of over 0.2 eV (0.87 on average) were 58% off, and 86% had the right sign. So rev-vdW-DF2 missed our pass mark (0.2 eV and 25%, with differences under 50% off and 85% right in sign). RPBE met it. Trends between faces are barely tested. No measured case had a halogen, a precursor or a large ligand, or was on Mo or a silicide.", "A random 162 steps were searched again on PET-MAD alone, about three times as hard and from another seed. In rev-vdW-DF2 its top was over 0.1 eV lower (about 14% of a typical barrier) in 24, and that much higher in 11. Only 10 of the lower ones were converged saddles that lead to the products, and those were at most 0.5 eV lower.", "As a test of the program alone, VASP made r²SCAN+rVV10 single points on the same structures for 1099 steps of smaller fragments without spin. Its barriers differed from our DFT code's by a mean 0.004 eV (0.6% of their mean size), and by at most 0.03."], "outcome": "The top is a saddle that was converged on DFT's forces, with a negative curvature along its mode. DFT relaxations from its two sides gave the structures before and after it. Those could stop at 0.05 eV/Å, so either may be a shelf and no true minimum.", "top_above_the_reactants_eV": {"rev-vdW-DF2": 1.79, "r²SCAN+rVV10": 1.91, "optB88-vdW": 1.85, "RPBE": 1.97, "range": "0.18 eV, 10% of their mean size (0.12 eV without RPBE)"}, "reaction_energy_eV": {"rev-vdW-DF2": 1.03, "r²SCAN+rVV10": 1.06, "optB88-vdW": 1.03, "RPBE": 1.16, "range": "0.13 eV, 12% of their mean size (0.03 eV without RPBE)", "signs": "agree"}, "rates": {"about": "By transition-state theory, at kT/h over the highest in free energy of the top and the two sides, with no tunnelling, diffusion or count of equivalent paths. Where two fragments meet, a constant is per site, and is to be multiplied by both coverages. The adsorbate's atoms vibrate harmonically on a rigid slab, with imaginary modes and those under 50 cm⁻¹ raised to that, which understates the entropy of what is loosely bound.", "°C": [200, 300, 400], "forward": {"rev-vdW-DF2_zero_point_change_to_the_top_eV": -0.17, "rev-vdW-DF2_prefactor_over_the_top_at_300_°C_per_s": "2.3e+12", "log10_rate_constant_per_s": {"rev-vdW-DF2": [-5.0, -1.9, 0.3], "r²SCAN+rVV10": [-6.2, -2.9, -0.6], "optB88-vdW": [-5.6, -2.4, -0.2], "RPBE": [-6.8, -3.4, -1.1], "range": [1.8, 1.5, 1.4], "range_without_RPBE": [1.2, 1.0, 0.9]}}, "backward": {"rev-vdW-DF2_zero_point_change_to_the_top_eV": -0.06, "rev-vdW-DF2_prefactor_over_the_top_at_300_°C_per_s": "8.0e+12", "log10_rate_constant_per_s": {"rev-vdW-DF2": [5.3, 6.7, 7.6], "r²SCAN+rVV10": [4.4, 5.9, 7.0], "optB88-vdW": [4.7, 6.2, 7.2], "RPBE": [4.9, 6.3, 7.3], "range": [0.9, 0.8, 0.6], "range_without_RPBE": [0.9, 0.8, 0.6]}}}, "in_rev-vdW-DF2": {"apart": {"C2H5*": "C to 1 Si", "CH3CH*": "C to 1 Ni and 1 Si", "H*": "H to 1 Si"}, "along_the_path": {"before": {"eV_against_the_top_on_the_structures_mesh": -1.78, "parting_C1–H2_Å": 1.1, "bonded": "C to 1 Si"}, "top": {"eV_against_the_top_on_the_structures_mesh": 0.0, "parting_C1–H2_Å": 1.78, "bonded": "C to 1 Ni and 1 Si; H to 1 Ni and 1 Si"}, "after": {"eV_against_the_top_on_the_structures_mesh": -0.83, "parting_C1–H2_Å": 2.97, "bonded": "C to 1 Ni and 1 Si; H to 1 Si"}}, "at_the_top": {"bonds_to_the_slab_Å": {"C1–Si(s)": [1.83], "C1–Ni(s)": [2.28], "H2–Ni(s)": [1.65], "H2–Si(s)": [1.74]}, "own_bonds_Å": {"C1–H3": 1.1, "C1–C4": 1.51, "C4–H5": 1.1, "C4–H6": 1.1, "C4–H7": 1.1}, "bader_charge_e": -1.0, "bader_charges_e": {"C1": -0.84, "H2": -0.27, "H3": 0.04, "C4": 0.03, "H5": 0.01, "H6": 0.02, "H7": 0.01}, "work_function_eV": {"clean": 4.74, "with_it": 4.44}, "d_band_centre_of_the_bonded_atoms_when_clean_eV": -2.67, "largest_move_of_a_slab_atom_Å": 0.21, "wavenumbers_cm-1": "612i 110 150 199 265 311 563 676 914 946 990 1065 1228 1313 1351 1414 1425 2915 2959 2966 2988", "structure_Å": "C1 0.00 0.00 1.44; H2 1.07 1.32 0.91; H3 -0.50 0.89 1.86; C4 0.74 -0.83 2.45; H5 1.13 -1.76 2.03; H6 0.06 -1.10 3.27; H7 1.59 -0.28 2.90; Ni(s) 1.07 0.48 -0.51; Si(s) -0.96 -0.67 0.02; Si(s) 1.10 2.85 0.08"}}, "run_times": ["a search for a fragment's poses with the learned potential PET-MAD (115 atoms): 286 s on 16 vCPUs (AMD EPYC).", "a search for a step's saddles with the learned potential PET-MAD (115 atoms): 2,989 s on 16 vCPUs (AMD EPYC).", "rev-vdW-DF2 search for a saddle and its ends in our DFT code, with the learned potential PET-MAD choosing the steps (115 atoms): 1,073 s on 16 vCPUs (AMD EPYC).", "rev-vdW-DF2 relaxation of a slab in our DFT code (108 atoms): 33 s on 16 vCPUs (AMD EPYC).", "rev-vdW-DF2 single point on a slab in our DFT code, with a search for lower electronic states, 3 runs (108 to 115 atoms): 26 to 317 s each on 16 vCPUs (AMD EPYC).", "r²SCAN+rVV10 single point on a slab in our DFT code, with a search for lower electronic states, 2 runs (108 to 115 atoms): 128 to 235 s each on 16 vCPUs (AMD EPYC).", "optB88-vdW single point on a slab in our DFT code, with a search for lower electronic states, 2 runs (108 to 115 atoms): 47 to 48 s each on 16 vCPUs (AMD EPYC).", "RPBE single point on a slab in our DFT code, with a search for lower electronic states, 2 runs (108 to 115 atoms): 45 to 63 s each on 16 vCPUs (AMD EPYC).", "searches for saddles and their ends with a learned potential, and not DFT (115 atoms): 28 s on one shared H100.", "rev-vdW-DF2 force constants of an adsorbate by finite differences in our DFT code, 2 runs (115 atoms): 280 to 469 s each on 16 vCPUs (AMD EPYC)."]}